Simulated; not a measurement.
{"formula": "Cu3VSe2S2", "space_group": "Cmm2", "property": "band gap", "method": {"name": "HSE06, without phonons or spin–orbit coupling, but for the values that name the coupling", "program": "dft", "known_error": "In our tests on nine compounds of Cu with an early transition metal, HSE06 was usually too wide, by 0.3 eV on average, and in two such oxides of Ag it was within 0.25."}, "notes": ["Coordinates of k are in the reciprocal axes of the conventional cell."], "structure": {"cell": {"a": 7.615, "b": 7.886, "c": 5.475}, "sites": [["Cu", "2a", 0, 0, 0], ["Cu", "4c", 0.25, 0.25, 0.4821], ["V", "2a", 0, 0, 0.4928], ["Se", "4d", 0.2524, 0, 0.7372], ["S", "4e", 0, 0.2274, 0.258]], "relaxed_in": "r²SCAN", "starting_structure": "a calculated one from the Materials Project"}, "values": {"band_gap_eV": 1.79, "gap_type": "indirect", "valence_top_at": "zone-boundary point k = (0, 1, 0.5)", "conduction_bottom_at": "zone-boundary point k = (0, 0, 0.5)", "least_direct_gap_eV": 2.16, "least_direct_gap_at": "zone-boundary point k = (0, 1, 0)", "band_gap_with_spin_orbit_eV": 1.77}, "ground_state": {"method": "r²SCAN", "program": "dft", "energy_above_hull_meV_per_atom": 0, "band_gap_eV": 1.04, "magnetic_order": "none"}, "notes_on_the_results": {"notes": ["The gap with spin–orbit coupling is HSE06's, less the 0.02 eV that the coupling takes from the gap in r²SCAN on this structure."]}, "run_times": {"this_property": ["HSE06 single point with band energies (8 atoms, 108 k-points, bands at 7 k-points): 40 s on 16 vCPUs (AMD EPYC).", "r²SCAN+SOC single point with band energies (8 atoms, 54 k-points, with a search for the band edges over many further k-points): 31 s on 16 vCPUs (AMD EPYC).", "Together these used 19 vCPU-minutes.", "Of these, the runs added for a study of the band edges with spin–orbit coupling (methods run: r²SCAN+SOC) used 8.3 vCPU-minutes.", "A calculation may also rest on runs that weren't added for it."]}}